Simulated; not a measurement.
{"formula": "NdCu9Sn4", "space_group": "I4/mcm", "property": "orbital make-up of the electronic states", "method": {"name": "r²SCAN, with Löwdin's projections of the states", "program": "our DFT code", "known_error": "In our tests on 61 crystals, our DFT code and VASP agreed within 0.05 eV on a centre and 1 point on a share nine times in ten, but another choice of orbitals often changes a share by 10 to 60% of itself, and typically moves a centre by 0.1 eV, or by 0.3 for an early metal's d and 0.7 for a metal's p."}, "notes": ["Our DFT code projects the states on free atoms' orbitals, made orthogonal by Löwdin's method, and our own script averages over energy, so counts and shares are approximate.", "A shell's centre is the mean energy of the middle 80% of its filled states, over all its element's atoms, and its marks are the means around their 10% and 90% points. Its count includes its share of the bonds, so a formally empty shell has one too.", "Energies are from the Fermi level, and states are counted down to −12 eV, or −17 for Nd 5d, Sn 5s and Sn 5p. A shell may have gaps between its marks, so its centre is a mean and needn't be a level. Weight in a distant band can pull a mark far out, and the centre too.", "Densities of states are of both spins, and are converged to about 5%, except beside narrow peaks and in dips. Those at the Fermi level are averaged over about 0.1 eV, so beside a steep edge they take in its tail.", "The rest of the states lies in shells that aren't named, such as most elements' outer s, or in no orbital, as between the atoms. Most metals' empty p shells aren't projected on, so their neighbours' counts and shares take in part of that weight.", "The d shell of Nd is wide enough to take in part of the neighbours' states, so its weight in the filled states and at the Fermi level can be too high.", "These states are calculated without spin–orbit coupling, which would split Sn 5p.", "The remaining notes are on the crystal's structure and ground state.", "Nd is calculated as trivalent, with its 4f electrons held in the core, so their moment and levels are left out. Its PAW file is pslibrary's, regenerated with an added f projector that was set by agreement with VASP.", "The ground state's values with spin–orbit coupling are our DFT code's without it, plus the changes that VASP finds in r²SCAN, since our DFT code can't add it with our PAW files that hold 4f electrons in the core."], "values": {"filled_shells": {"Nd 5d": {"electrons_per_atom": 2.4, "centre_eV": -2.46, "lower_mark_eV": -6.9, "upper_mark_eV": -0.5}, "Cu 3d": {"electrons_per_atom": 9.8, "centre_eV": -3.52, "lower_mark_eV": -4.7, "upper_mark_eV": -2.4}, "Sn 5s": {"electrons_per_atom": 1.5, "centre_eV": -8.36, "lower_mark_eV": -10.8, "upper_mark_eV": -2.7}, "Sn 5p": {"electrons_per_atom": 3.3, "centre_eV": -3.92, "lower_mark_eV": -7.3, "upper_mark_eV": -1.0}}, "states_at_the_fermi_level_per_eV_per_atom": 0.22, "mean_states_per_eV_per_atom_in_ranges_from_the_fermi_level": {"−1.5 to 0 eV": 0.33, "−0.3 to 0 eV": 0.16, "0 to 0.3 eV": 0.2, "0 to 1.5 eV": 0.28}, "shares_at_the_fermi_level_percent": {"Sn 5p": 34, "Nd 5d": 22, "Cu 3d": 19, "Sn 5s": 6, "the rest": 20}, "states_at_the_fermi_level_per_eV_per_atom_of_its_element": {"Nd 5d": 0.66, "Cu 3d": 0.063, "Sn 5s": 0.045, "Sn 5p": 0.26}}, "structure": {"cell": {"a": 8.564, "c": 12.318}, "sites": [["Nd", "4a", 0, 0, 0.25], ["Cu", "4d", 0, 0.5, 0], ["Cu", "16k", 0.0549, 0.2006, 0], ["Cu", "16l", 0.1082, 0.6082, 0.3265], ["Sn", "16l", 0.1854, 0.6854, 0.1269]], "relaxed_in": "r²SCAN", "starting_structure": "a calculated one from the Materials Project"}, "ground_state": {"method": "r²SCAN", "program": "our DFT code", "energy_above_hull_meV_per_atom": 0, "magnetic_order_without_4f_moments": "none"}, "notes_on_the_results": {"notes": ["Within 1.5 eV of the Fermi level the density of states, per eV and atom and averaged over about 0.1 eV, is highest (0.61) at the lower end of that range. Within 1.5 eV of the Fermi level it is lowest (0.15) at −0.20 eV."]}, "run_times": {"this_property": ["Our DFT code, r²SCAN single point with density of states (28 atoms, 6×6×6 k-mesh, 11×11×11 k-mesh for the density of states): 2.6 min on 16 vCPUs (Intel Xeon)."]}}